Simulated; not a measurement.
{"formula": "Pd4CuAl5", "space_group": "P4/mmm", "property": "orbital make-up of the electronic states", "method": {"name": "r²SCAN, with Löwdin's projections of the states", "program": "our DFT code", "known_error": "In our tests on 61 crystals, our DFT code and VASP agreed within 0.05 eV on a centre and 1 point on a share nine times in ten, but another choice of orbitals often changes a share by 10 to 60% of itself, and typically moves a centre by 0.1 eV, or by 0.3 for an early metal's d and 0.7 for a metal's p."}, "notes": ["Our DFT code projects the states on free atoms' orbitals, made orthogonal by Löwdin's method, and our own script averages over energy, so counts and shares are approximate.", "A shell's centre is the mean energy of the middle 80% of its filled states, over all its element's atoms, and its marks are the means around their 10% and 90% points. Its count includes its share of the bonds, so a formally empty shell has one too.", "Energies are from the Fermi level, and states are counted down to −12 eV, or −17 for Al 3p. A shell may have gaps between its marks, so its centre is a mean and needn't be a level. Weight in a distant band can pull a mark far out, and the centre too.", "Densities of states are of both spins, and are converged to about 5%, except beside narrow peaks and in dips. Those at the Fermi level are averaged over about 0.1 eV, so beside a steep edge they take in its tail.", "The rest of the states lies in shells that aren't named, such as most elements' outer s, or in no orbital, as between the atoms. Most metals' empty p shells aren't projected on, so their neighbours' counts and shares take in part of that weight."], "structure": {"cell": {"a": 3.044, "c": 15.068}, "sites": [["Pd", "2g", 0, 0, 0.194], ["Pd", "2g", 0, 0, 0.3972], ["Cu", "1a", 0, 0, 0], ["Al", "1d", 0.5, 0.5, 0.5], ["Al", "2h", 0.5, 0.5, 0.0955], ["Al", "2h", 0.5, 0.5, 0.2973]], "relaxed_in": "r²SCAN", "starting_structure": "a calculated one from the Alexandria database"}, "values": {"filled_shells": {"Pd 4d": {"electrons_per_atom": 9.4, "centre_eV": -4.19, "lower_mark_eV": -6.1, "upper_mark_eV": -2.3}, "Cu 3d": {"electrons_per_atom": 9.7, "centre_eV": -4.17, "lower_mark_eV": -5.3, "upper_mark_eV": -3.1}, "Al 3p": {"electrons_per_atom": 2.3, "centre_eV": -4.4, "lower_mark_eV": -8.2, "upper_mark_eV": -0.8}}, "states_at_the_fermi_level_per_eV_per_atom": 0.25, "mean_states_per_eV_per_atom_in_ranges_from_the_fermi_level": {"−1.5 to 0 eV": 0.35, "−0.3 to 0 eV": 0.29, "0 to 0.3 eV": 0.24, "0 to 1.5 eV": 0.21}, "shares_at_the_fermi_level_percent": {"Al 3p": 51, "Pd 4d": 27, "Cu 3d": 3, "the rest": 20}, "states_at_the_fermi_level_per_eV_per_atom_of_its_element": {"Pd 4d": 0.17, "Cu 3d": 0.065, "Al 3p": 0.26}}, "ground_state": {"method": "r²SCAN", "program": "our DFT code", "energy_above_hull_meV_per_atom": 28, "magnetic_order": "none"}, "notes_on_the_results": {"notes": ["Within 1.5 eV of the Fermi level the density of states, per eV and atom and averaged over about 0.1 eV, is highest (0.44) at −1.05 eV. Within 1.5 eV of the Fermi level it is lowest (0.14) at +1.30 eV."]}, "run_times": {"this_property": ["Our DFT code, r²SCAN single point with density of states (10 atoms, 432 k-points, 2,420-point k-mesh for the density of states): 10 s on 16 vCPUs (AMD EPYC)."]}}